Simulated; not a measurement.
{"formula": "Zr5O2N5", "space_group": "Cm", "property": "Bader charges", "method": {"name": "r²SCAN, with Bader's analysis of the density", "program": "our DFT code", "known_error": "In our tests on over 100 crystals, our DFT code's and VASP's mean charges of an element differed by 0.01 e in the median, and by about 0.3 e at most, in perchlorates, where our DFT code's match a calculation with all the electrons."}, "notes": ["Sites are numbered by element in the order of the structure's list, and are given only where an element's atoms differ by 0.05 e or more.", "A Bader charge is not an oxidation state: in a salt it's usually smaller, and in an alloy it also counts how the atoms share the space.", "Our own script averages the atoms' charges, and gives any maximum of the density on a bond between two like atoms of a non-metal or metalloid to those atoms.", "Electrons between the atoms, as in an electride, count as an atom's unless the density has a maximum there."], "caution": "The crystal's structure or ground state is in some doubt; see the notes after the results.", "structure": {"cell": {"a": 10.487, "b": 3.098, "c": 18.397, "beta": 105.9}, "sites": [["Zr", "2a", 0, 0, 0], ["Zr", "2a", 0.0016, 0, 0.5051], ["Zr", "2a", 0.1839, 0, 0.3896], ["Zr", "2a", 0.1929, 0, 0.8907], ["Zr", "2a", 0.2908, 0, 0.1031], ["Zr", "2a", 0.3009, 0, 0.601], ["Zr", "2a", 0.4065, 0, 0.3099], ["Zr", "2a", 0.4172, 0, 0.8124], ["Zr", "2a", 0.5989, 0, 0.6952], ["Zr", "2a", 0.6076, 0, 0.2023], ["O", "2a", 0.2577, 0, 0.7082], ["O", "2a", 0.3457, 0, 0.4954], ["O", "2a", 0.3485, 0, 0.9968], ["O", "2a", 0.9543, 0, 0.1258], ["N", "2a", 0.0359, 0, 0.2778], ["N", "2a", 0.0423, 0, 0.7785], ["N", "2a", 0.2522, 0, 0.2068], ["N", "2a", 0.5679, 0, 0.9239], ["N", "2a", 0.564, 0, 0.4263], ["N", "2a", 0.6401, 0, 0.0723], ["N", "2a", 0.6436, 0, 0.5753], ["N", "2a", 0.7985, 0, 0.3521], ["N", "2a", 0.8111, 0, 0.8558], ["N", "2a", 0.9571, 0, 0.6283]], "relaxed_in": "r²SCAN", "starting_structure": "a calculated one from the Materials Project"}, "values": {"mean_charges_e": {"Zr": 2.33, "O": -1.4, "N": -1.77}, "charges_of_unlike_sites_e": {"Zr1": 2.37, "Zr2": 2.37, "Zr3": 2.31, "Zr4": 2.3, "Zr5": 2.33, "Zr6": 2.33, "Zr7": 2.29, "Zr8": 2.31, "Zr9": 2.35, "Zr10": 2.35, "N1": -1.8, "N2": -1.79, "N3": -1.73, "N4": -1.79, "N5": -1.78, "N6": -1.73, "N7": -1.75, "N8": -1.78, "N9": -1.79, "N10": -1.75}, "mean_basin_volumes_Å3": {"Zr": 10.7, "O": 12.2, "N": 13.2}}, "ground_state": {"method": "r²SCAN", "program": "our DFT code", "energy_above_hull_meV_per_atom": 64, "magnetic_order": "none"}, "notes_on_the_results": {"notes": ["The remaining notes are on the crystal's structure and ground state.", "Another structure of this formula, one from the Materials Project in space group C2/m, lies 7 meV per atom below the crystal."]}, "run_times": {"this_property": ["Our DFT code, r²SCAN single point with Bader charges (24 atoms, 400 k-points): 54 s on 16 vCPUs (AMD EPYC)."]}}